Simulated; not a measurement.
{"formula": "In2SeS2", "space_group": "I4_1md", "property": "point defect", "of": {"defect": "S vacancy"}, "method": {"name": "r²SCAN+rVV10 supercell at one k-point, searched from several starting structures in PBEsol, corrected for its size, and set against HSE06's band edges", "program": "VASP 6.6.1, with our DFT code for the band edges and the permittivity, and pydefect 0.10.1 for the correction", "known_error": "Seven anion vacancies' levels were 0.6 eV from measured ones on average; formation energies were 0.5 eV off for Schottky and Frenkel pairs, nearly all in halides, and a like calculation of neutral oxygen vacancies was 0.8 eV off."}, "notes": ["Charges from +2 to −2 were calculated, in a supercell of 50 atoms whose images lie 11.2 Å apart. There, at one mean-value k-point, away from Γ, VASP relaxed 13 defect structures with PBEsol, and then, with r²SCAN+rVV10, the best at each charge that the defect held. A relaxation stops, often at its first step in the second functional, once it is predicted to gain under 4 meV more in the first or 8 meV in the second, and that gain is counted. One that runs out of steps may have up to 50 meV left. The size correction (after Kumagai and Oba) uses a static permittivity of 6.6 to 8.2 by axis.", "Only the nearest neighbours are listed, so longer bonds may be left out.", "The remaining notes are on the crystal's structure and ground state.", "The gap in r²SCAN+rVV10 is typically 20 to 30% too narrow, by our tests."], "caution": "Some of these results are doubtful; see the notes after them.", "structure": {"cell": {"a": 7.324, "c": 11.245}, "sites": [["In", "8b", 0, 0.234, 0], ["Se", "4a", 0, 0, 0.6066], ["S", "8b", 0, 0.2499, 0.2194]], "relaxed_in": "r²SCAN+rVV10", "starting_structure": "a calculated one, made by putting other elements into a structure from the Materials Project or the Crystallography Open Database and relaxing it with the learned potential PET-OMat"}, "values": {"stable_charges": null, "transition_levels": null, "formation_energy_with_fermi_level_at_valence_band_top_eV": null, "formation_energy_with_fermi_level_in_mid_gap_eV": null}, "ground_state": {"method": "r²SCAN+rVV10", "program": "our DFT code", "energy_above_hull_meV_per_atom": 70, "magnetic_order": "none"}, "notes_on_the_results": {"notes": ["The band edges are HSE06's, by our DFT code, 2.7 eV apart. Aligned by the mean electrostatic potential, HSE06's valence-band top lies 0.35 eV below r²SCAN+rVV10's, and its conduction-band bottom 0.23 eV above r²SCAN+rVV10's, whose gap is 2.12 eV with the supercell's settings. Unless it is said below, a deep level stays put while those edges move, so its depth changes by that edge's shift.", "The defect's levels aren't settled, since at a charge of +2 the whole cell rearranged. Started from the same rearrangement, the perfect supercell gains nothing that matters in PBEsol, so the rearrangement is the defect's own, and reaches too far for this cell.", "The study goes on without counting those runs of the defect, so none of the numbers below is settled. That leaves no calculated state at a charge of +2, though one there may be stable. It may lie far lower, so any formation energy below may be far too high, and any charge beyond those that were calculated is a guess. As the Fermi level rises through the gap, the defect's charge goes from +1 to 0, then −1, then −2. (+1/0) lies 0.50 eV above the valence-band top and 2.19 eV below the conduction-band bottom. (0/−1) lies 2.49 eV above the valence-band top and 0.20 eV below the conduction-band bottom. (−1/−2) lies 2.50 eV above the valence-band top and 0.20 eV below the conduction-band bottom.", "At a charge of +1, with one unpaired electron and 73% of the atoms' spin on two Se and two In, one In atom nearby moves 1.4 Å away from the site, and then has 2 S at 2.48 Å and 2 Se at 2.53 to 2.88 Å. At a charge of 0, one In atom nearby moves 1.4 Å away from the site, and then has 2 S at 2.45 to 2.50 Å and 2 Se at 2.54 to 2.91 Å. At a charge of −1, with one unpaired electron and 51% of the atoms' spin on two In, one In atom nearby moves 1.3 Å away from the site, and then has 2 S at 2.50 to 2.59 Å and 2 Se at 2.59 to 2.77 Å. At a charge of −2, one In atom nearby moves 1.2 Å away from the site, and then has 2 S at 2.49 to 2.62 Å and 2 Se at 2.59 Å, while one other In atom moves 0.7 Å towards the site.", "Formation energy, not settled: 1.12 eV with the Fermi level in mid-gap (0.62 eV at the valence-band top and 0.72 eV at the conduction-band bottom), under the conditions of growth that favour the defect most, with a chemical potential, counted from the element at 0 K, of −0.92 eV for S, in equilibrium with solid In₂S₃ from the Materials Project, solid In₂Se₃ (structure by analogy) and solid InSe from the Materials Project. Under the conditions that favour it least, it costs 0.75 eV more. These energies put the crystal 70 meV per atom above its competing phases of other formulas, so it is taken as level with them, which narrows the chemical potentials' range or fixes them.", "At a charge of +1 the defect can capture an electron from the conduction-band bottom, which frees 2.19 eV. Its luminescence isn't settled, since its levels aren't, so these numbers are only for information. The atoms then move, by 4.5 amu^½ Å in mass-weighted distance, and give 0.57 eV to phonons, so the emission peaks at 1.62 eV. Of that relaxation, 0.12 eV is the correction for the cell's size, mostly for the ions' polarisation beyond it. The motion and its forces are only those within the cell. By the forces that set off that motion, the phonons' mean energy is 22 meV, and so the Huang–Rhys factor is 25. That makes the band 0.26 eV wide at half its height in the cold, and 0.41 eV at 300 K. The two states' parabolas cross 1.2 eV up, which is the classical barrier to capture without light. Any error in HSE06's gap passes into these energies.", "At a charge of +2 at least one starting structure didn't settle, or rearranged the whole cell, and is left out. That near the conduction-band bottom, and at so high a charge, (−1/−2) may not lie in the gap at all, given the error of the correction for the cell's size.", "These further numbers aren't settled. A state at a charge of +2 isn't counted, since the whole cell rearranged. If it is counted, then by r²SCAN+rVV10's own states, at +2, +1, 0, −1 and −2, (+2/0) lies 0.79 eV above the valence-band top."]}, "run_times": {"this_property": ["Our DFT code, r²SCAN single point, 2 runs (10 atoms): 10 s (32 k-points) and 17 s (5×5×5 k-mesh) on 4 vCPUs (AMD EPYC).", "Our DFT code, r²SCAN single point with band energies, 2 runs (10 atoms, 32 k-points): 10 s (bands at 3 k-points) and 19 s (bands at 42 k-points) on 4 vCPUs (AMD EPYC).", "Our DFT code, HSE06 single point (10 atoms, 32 k-points): 45 s on 16 vCPUs (AMD EPYC).", "Our DFT code, r²SCAN single point with band energies (10 atoms, 75 k-points, bands at 4 k-points): 7 s on 4 vCPUs (AMD EPYC 9R45).", "Our DFT code, r²SCAN DFPT Γ-point phonons, permittivity and Born charges with their ground state (10 atoms, 75 k-points, further k-points of its own for the field's response): 3.1 min on 4 vCPUs (Intel Xeon Platinum 8488C).", "pydefect, finite-size charge corrections, 15 runs: 2 to 4 s each on 4 vCPUs (AMD EPYC), summing to 38 s.", "Its runs, timed or not, include those on the perfect crystal, and any on an element, but not those behind its hull of competing phases."]}}